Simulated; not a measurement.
{"step": "AlH(CH3)2* → AlH(CH3)* + CH3*", "covered_by": "CH2CHCH2*, 3 in the cell, or 3.2 a nm²", "face": "NiAl(110)", "about": "Part of a network of reactions for the thermal atomic layer deposition of NiAl on itself. The slab was cut from the crystal at rev-vdW-DF2's lattice (a = 2.881 Å), and is 6.2 Å thick, with its lowest 50% of atoms held and Al and Ni outermost. In rev-vdW-DF2 it had the lowest surface energy of 8 endings of 5 low-index faces that aren't polar, each in its smallest cell, at chemical potentials midway between those of the film's equilibria with its two neighbouring solids. In rev-vdW-DF2's tests of this slab with Cl, CO and an adatom, a finer k-mesh than the energies' moved an energy of adsorption by up to 0.02 eV (1.2%), a wider cell (where the site was the same) by 0.01 eV (1.1%), and more held layers by 0.04 eV (2.9%), where the percentages are of those energies' mean size.", "method": "Plane-wave PAW DFT in our DFT code. rev-vdW-DF2 made the structures and vibrations, from starts that learned potentials proposed, and r²SCAN+rVV10, optB88-vdW and RPBE are single points on those structures. optB88-vdW is close kin to rev-vdW-DF2, so their agreement shows little. RPBE has no dispersion, so it binds large fragments too weakly, to the slab and to each other. A star marks what is adsorbed. Energies are electronic, with no zero-point energy unless they say so. PET-MAD ran with D3 dispersion. The slab is Al32Ni32, with its lowest 32 atoms held, in a cell of 0.94 nm² by 22.5 Å, with a dipole correction. Its k-mesh is 2×2 shifted for structures and 3×3 for energies, which are extrapolated from a Gaussian smearing of 0.2 eV. Each energy had a search for lower electronic states. rev-vdW-DF2's also tested for a magnet, and the other methods have spin only where it found one. In a bond or a structure the slab's atoms are marked (s) and the layer's (l), and z is from the slab's highest atom under the layer alone. Atoms count as bonded within 1.22 times the sum of their covalent radii plus 0.1 Å, and hollows of different stacking aren't told apart. Wavenumbers are with the slab held still, so by the reduced mass the stretch of a bond to one of its atoms is too low, by up to about half where that atom is much the lighter. The layer is held still too, so the stretch of a heavy atom's bond to one of its light atoms can be several times too low. The layer's copies are spectators, and whatever the equation names is added to them. Every structure has that same count, which stay whole on the slab but are arranged anew, and its energy is taken against the layer alone, as its own search arranged it, which needn't be the lowest way. What is added can squeeze the spectators into the rest of a small cell, which can cost more than on a wide face at this coverage. Only a metal atom that is added, bare or in a complex, may bond to spectators, and not if one of its ligands is their like. Any other bond to one counts as another species, and so as another step. Whether such a layer would form, or last at a process's temperature, isn't tested here. Each reactant and product is at its lowest found, in a cell of its own with the whole layer. But AlH(CH3)2* was sought by landing the free molecule, so a lower form may lie behind a barrier. A path may pass through such a form, and the values still count from the given one.", "the_layer_alone_in_rev-vdW-DF2": {"copies_by_their_bonds": {"C to 1 Ni (×3)": 2, "C to 1 Al; C to 1 Ni (×2)": 1}}, "search": "The learned potential PET-MAD began 18 scans and 40 guesses with the bonds half made, tried tops in 64 further arrangements of the spectators, and refined the lowest. DFT tried 3 of its lowest paths, and a lower one may exist. Moves between sites, of the spectators too, are taken to be faster than the step.", "known_errors": ["Against 15 barriers of small molecules on Ru, Rh, Ir and NiAl, derived from measurements (three are those of functionals that match molecular beams, one of them RPBE), the mean absolute error was 0.41 eV (46% of the mean size) in rev-vdW-DF2, 0.50 (55%) in r²SCAN+rVV10, 0.35 (39%) in optB88-vdW and 0.16 (18%) in RPBE. On average rev-vdW-DF2 put the 7 from the gas 0.56 eV (77%) too low, the 5 splittings on the surface 0.29 eV (31%) too low and the 3 recombinations 0.28 eV (22%) too high. In rev-vdW-DF2, 29 differences between them of over 0.2 eV (0.87 on average) were 58% off, and 86% had the right sign. So rev-vdW-DF2 missed our pass mark (0.2 eV and 25%, with differences under 50% off and 85% right in sign). RPBE met it. Trends between faces are barely tested. No measured case had a halogen, a precursor or a large ligand, or was on Mo or a silicide.", "In all 26 whole reactions that were checked against tabulated enthalpies (of metal halides, carbonyls and RuO₄), all four methods put the way from the gaseous precursor to the film too far uphill, by a mean 1.6 to 1.9 eV a molecule (47% to 57% of the mean size). Their spread doesn't show this error, and how it's shared among the steps is unknown.", "That check is of clean faces. Among spectators only two values were checked, water's binding among O on Ru and CO's barrier to burning among O on Rh (with 0.44 of a layer, against the measured 0.5), and the mean absolute error was 0.18 eV (20% of the mean size) in rev-vdW-DF2, 0.33 (37%) in r²SCAN+rVV10, 0.18 (21%) in optB88-vdW and 0.27 (30%) in RPBE. These are too few for a pass.", "A lower arrangement may exist. A fragment that is no step's reactant has seldom had such a start.", "Of 161 random states and tops on covered faces, a search twice as long from another seed found one lower by over 0.1 eV for 29 (18%), by 1.12 eV at most, and only a higher one for 25. It found one for 1 of the 2 that had none.", "In 14 random cases with no spin in the narrower cells, VASP's r²SCAN+rVV10 gave the saddles' heights over their two ends within 0.008 eV of this program's on average (1.0% of their mean size), and 0.04 eV at worst."], "outcome": "The top is a saddle that was converged on DFT's forces, with a negative curvature along its mode. DFT relaxations from its two sides gave the structures before and after it. Those could stop at 0.05 eV/Å, so either may be a shelf and no true minimum.", "top_above_the_reactants_eV": {"covered": {"rev-vdW-DF2": 0.4, "r²SCAN+rVV10": 0.43, "optB88-vdW": 0.38, "RPBE": 0.48, "range": "0.10 eV, 24% of their mean size (0.05 eV without RPBE)"}, "clean": {"rev-vdW-DF2": 0.39, "r²SCAN+rVV10": 0.31, "optB88-vdW": 0.43, "RPBE": 0.53}}, "top_above_the_free_molecule_eV": {"covered": {"rev-vdW-DF2": -1.34, "r²SCAN+rVV10": -1.65, "optB88-vdW": -1.37, "RPBE": 0.03, "range": "1.68 eV, 153% of their mean size (0.31 eV without RPBE)", "signs": "too near zero to tell"}, "clean": {"rev-vdW-DF2": -1.4, "r²SCAN+rVV10": -1.78, "optB88-vdW": -1.29, "RPBE": -0.54}}, "top_above_the_products_eV": {"covered": {"rev-vdW-DF2": 0.26, "r²SCAN+rVV10": 0.34, "optB88-vdW": 0.17, "RPBE": 0.48, "range": "0.31 eV, 99% of their mean size (0.17 eV without RPBE)"}, "clean": {"rev-vdW-DF2": 0.11, "r²SCAN+rVV10": 0.2, "optB88-vdW": 0.04, "RPBE": 0.13}}, "reaction_energy_eV": {"covered": {"rev-vdW-DF2": 0.13, "r²SCAN+rVV10": 0.09, "optB88-vdW": 0.21, "RPBE": 0.0, "range": "0.21 eV, 195% of their mean size (0.12 eV without RPBE)", "signs": "too near zero to tell"}, "clean": {"rev-vdW-DF2": 0.28, "r²SCAN+rVV10": 0.11, "optB88-vdW": 0.39, "RPBE": 0.39}}, "rise_of_the_top_from_the_clean_face_eV": {"rev-vdW-DF2": 0.05, "r²SCAN+rVV10": 0.12, "optB88-vdW": -0.07, "RPBE": 0.57, "range": "0.64 eV, 316% of their mean size (0.19 eV without RPBE)", "signs": "differ"}, "entrance": "PET-MAD pressed the molecule through the layer onto the slab and lifted it off in several ways, and DFT relaxed only the highest point of the lowest one or two, with the height of its centre held and springs that keep its bonds from stretching far, which can raise it. A point whose layer then moved by over 0.8 Å is passed over, so the easiest way in may be lower. It lay 2.8 Å from the slab, and at -0.33 eV against the free molecule in rev-vdW-DF2. So no clear barrier over the gas was seen, but the potential may hide one further in.", "rates": {"about": "By transition-state theory, at kT/h over the highest in free energy of the top and the two sides, with no tunnelling, diffusion or count of equivalent paths. Where two fragments meet, a constant is per site, and is to be multiplied by both coverages. The adsorbate's atoms vibrate harmonically on a rigid slab, with imaginary modes and those under 50 cm⁻¹ raised to that, which understates the entropy of what is loosely bound. They leave out the layer's own vibrations and the entropy of its arrangements.", "°C": [200, 300, 400], "forward": {"rev-vdW-DF2_zero_point_change_to_the_top_eV": -0.03, "rev-vdW-DF2_prefactor_over_the_top_at_300_°C_per_s": "6.2e+12", "log10_rate_constant_per_s": {"rev-vdW-DF2": [8.8, 9.6, 10.1], "r²SCAN+rVV10": [8.5, 9.3, 9.8], "optB88-vdW": [9.0, 9.7, 10.2], "RPBE": [7.9, 8.8, 9.4], "range": [1.1, 0.9, 0.8], "range_without_RPBE": [0.5, 0.4, 0.4]}}, "backward": {"rev-vdW-DF2_zero_point_change_to_the_top_eV": 0.02, "rev-vdW-DF2_prefactor_over_the_top_at_300_°C_per_s": "1.3e+12", "log10_rate_constant_per_s": {"rev-vdW-DF2": [9.1, 9.6, 10.0], "r²SCAN+rVV10": [8.2, 8.9, 9.4], "optB88-vdW": [10.1, 10.4, 10.7], "RPBE": [6.7, 7.7, 8.3], "range": [3.4, 2.7, 2.4], "range_without_RPBE": [1.9, 1.5, 1.3]}}, "from_the_gas": {"about": "Of an ideal gas that is trapped at every collision, and then either leaves or takes this step, on 15 sites a nm². It assumes a free way to where the path begins, which may be a ready hole in the layer, so the real chance may be orders of magnitude lower.", "collisions_per_site_and_s_at_10_Pa": [11000.0, 9600.0, 8900.0], "log10_chance_per_collision_if_the_way_in_is_free": {"rev-vdW-DF2": [0.0, 0.0, 0.0], "r²SCAN+rVV10": [0.0, 0.0, 0.0], "optB88-vdW": [0.0, 0.0, 0.0], "RPBE": [-7.1, -6.9, -6.7], "range": [7.1, 6.9, 6.7], "range_without_RPBE": [0.0, 0.0, 0.0]}}}, "in_rev-vdW-DF2": {"apart": {"AlH(CH3)2*": "Al to 2 Al and 2 Ni; H to 1 Ni", "AlH(CH3)*": "Al to 2 Al and 2 Ni; H to 1 Ni", "CH3*": "C to 1 Al and 2 Ni"}, "along_the_path": {"before": {"eV_against_the_top_on_the_structures_mesh": -0.31, "parting_Al1–C6_Å": 2.04, "bonded": "Al to 2 Al and 2 Ni; H to 1 Ni"}, "top": {"eV_against_the_top_on_the_structures_mesh": 0.0, "parting_Al1–C6_Å": 2.9, "bonded": "Al to 2 Al and 2 Ni; C to 1 Al; H to 1 Ni"}, "after": {"eV_against_the_top_on_the_structures_mesh": -0.01, "parting_Al1–C6_Å": 3.06, "bonded": "Al to 2 Al and 2 Ni; C to 1 Al; H to 1 Ni"}}, "at_the_top": {"bonds_to_the_slab_Å": {"Al1–Ni(s)": [2.33, 2.42], "Al1–Al(s)": [2.7, 2.84], "C6–Al(s)": [2.1], "H10–Ni(s)": [1.58]}, "own_bonds_Å": {"Al1–C2": 1.97, "Al1–H10": 1.81}, "bader_charge_e": -0.05, "bader_charges_e": {"Al1": 1.85, "C2": -0.71, "C6": -0.65}, "work_function_eV": {"the_layer_alone": 3.77, "with_it": 3.82}, "wavenumbers_cm-1": "44 97 104 134 185 196 197 247 365 383 389 557 594 626 638 646 1086 1163 1177 1361 1382 1397 1400 1546 2781 2917 2931 2999 3000 3009", "to_the_nearest_spectators_Å": ["H8–H(l) 2.00", "H8–H(l) 2.21", "Al1–H(l) 2.92"], "structure_Å": "Al1 0.00 0.00 1.64; C2 -0.02 -0.19 3.60; H3 0.81 -0.83 3.94; H4 -0.95 -0.65 3.95; H5 0.09 0.78 4.10; C6 -2.02 2.07 1.78; H7 -2.45 3.10 1.70; H8 -2.80 1.49 2.29; H9 -1.16 2.19 2.46; H10 1.03 1.47 1.36; Al(s) -1.62 1.26 -0.11; Al(s) 1.79 -1.16 -0.24; Ni(s) 0.97 1.23 -0.20; Ni(s) -0.66 -1.05 -0.33; H(l) -3.17 -0.45 2.62; H(l) -4.58 2.76 2.52; H(l) -0.24 -2.75 2.59"}}, "doubts": ["Some of these results are doubtful; see the notes after them."], "notes_on_the_results": {"doubts": ["On a rigid slab the saddle has no imaginary mode, so its lowest one is left out of the rates."]}, "run_times": ["a search for a fragment's layers with the learned potential PET-MAD (144 atoms): 3,710 s on 16 vCPUs (Intel Xeon).", "anneals by molecular dynamics, and relaxations with a learned potential, and not DFT (88 atoms): 107 s on one shared H100.", "relaxations with a learned potential, and not DFT (88 atoms): 1 s on one shared H100.", "rev-vdW-DF2 relaxation of a slab in our DFT code, 5 runs (88 atoms): 68 to 156 s each on 16 vCPUs (AMD EPYC, Intel Xeon).", "rev-vdW-DF2 single point on a slab in our DFT code, with a search for lower electronic states, 4 runs (88 to 98 atoms): 17 to 346 s each on 16 vCPUs (AMD EPYC, Intel Xeon).", "a search for a fragment's poses with the learned potential PET-MAD (74 atoms): 594 s on 16 vCPUs (AMD EPYC).", "a search for a step's saddles with the learned potential PET-MAD, 2 runs (74 to 98 atoms): 321 to 877 s each on 16 vCPUs (AMD EPYC, Intel Xeon).", "a search for a fragment's poses among spectators with the learned potential PET-MAD (98 atoms): 666 s on 16 vCPUs (AMD EPYC).", "rev-vdW-DF2 search for a saddle and its ends in our DFT code, with the learned potential PET-MAD choosing the steps (98 atoms): 773 s on 16 vCPUs (Intel Xeon).", "r²SCAN+rVV10 single point on a slab in our DFT code, with a search for lower electronic states, 2 runs (88 to 98 atoms): 82 to 126 s each on 16 vCPUs (AMD EPYC).", "optB88-vdW single point on a slab in our DFT code, with a search for lower electronic states, 2 runs (88 to 98 atoms): 24 to 50 s each on 16 vCPUs (AMD EPYC).", "RPBE single point on a slab in our DFT code, with a search for lower electronic states, 2 runs (88 to 98 atoms): 37 to 40 s each on 16 vCPUs (AMD EPYC).", "rev-vdW-DF2 force constants of an adsorbate by finite differences in our DFT code, 2 runs (98 atoms): 338 to 390 s each on 16 vCPUs (AMD EPYC)."]}